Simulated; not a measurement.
{"formula": "CaNi2Zn3", "space_group": "P6/mmm", "property": "Bader charges", "method": {"name": "r²SCAN, with Bader's analysis of the density", "program": "our DFT code", "known_error": "In our tests on over 100 crystals, our DFT code's and VASP's mean charges of an element differed by 0.01 e in the median, and by about 0.3 e at most, in perchlorates, where our DFT code's match a calculation with all the electrons."}, "notes": ["Sites are numbered by element in the order of the structure's list, and are given only where an element's atoms differ by 0.05 e or more.", "A Bader charge is not an oxidation state: in a salt it's usually smaller, and in an alloy it also counts how the atoms share the space.", "Our own script averages the atoms' charges, and gives any maximum of the density on a bond between two like atoms of a non-metal or metalloid to those atoms.", "Electrons between the atoms, as in an electride, count as an atom's unless the density has a maximum there."], "structure": {"cell": {"a": 8.886, "c": 4.047}, "sites": [["Ca", "1a", 0, 0, 0], ["Ca", "2d", "1/3", "2/3", 0.5], ["Ni", "6l", 0.1817, 0.3634, 0], ["Zn", "3f", 0.5, 0, 0], ["Zn", "6k", 0.2912, 0, 0.5]], "relaxed_in": "r²SCAN", "starting_structure": "a calculated one from the Materials Project"}, "values": {"mean_charges_e": {"Ca": 1.37, "Ni": -0.54, "Zn": -0.1}, "charges_of_unlike_sites_e": {"Ca1": 1.33, "Ca2": 1.39, "Zn1": -0.13, "Zn2": -0.08}, "mean_basin_volumes_Å3": {"Ca": 13.2, "Ni": 15.7, "Zn": 15.9}}, "ground_state": {"method": "r²SCAN", "program": "our DFT code", "energy_above_hull_meV_per_atom": 0, "magnetic_order": "none"}, "run_times": {"this_property": ["Our DFT code, r²SCAN single point with Bader charges (18 atoms, 432 k-points): 55 s on 4 vCPUs (AMD EPYC)."]}}